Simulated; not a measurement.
{"material": "amorphous SiO₂/largely crystalline HfO₂ with an oxide layer of 75% Ti and 25% Ce", "family": "dipole layers between amorphous silica and largely crystalline hafnia", "design": {"dopant": "Ti", "codopant": "Ce", "share": 25}, "added_cations_1e14_per_cm2": {"Ce": 1.81, "Ti": 5.44}, "method": "Learned potentials made this structure. NEP89 quenched the two films, and PET-MAD relaxed them, and then, with every mass set to 25 u, melted the middle of the stack at 5000 K, held it at 3200 K for 4.5 ps, cooled it to 1400 K in 9 ps and then to 100 K, and relaxed it. r²SCAN at 500 eV (PAW, Γ point, dipole correction) then relaxed it for up to 12 steps, towards 0.12 eV/Å. Atoms tagged 0 stayed where the potentials put them, and those tagged 2 moved as one body. The undoped stacks' and crystalline oxides' values were calculated beforehand in the DFT code, with the same PAW files. A threshold shift is the vacuum step of a blank, which is the same stack with a layer of HfO₂, less this stack's.", "check_against_measurements": "This method missed its check: for six elements, differences between mean shifts were 0.32 V off, where 0.25 was allowed and predicting no change gives 0.44. That supports a large change's direction, and not its size. The other quantities are unchecked. No measured shift was compared for Ce. Measured with Ti alone, in other stacks: about +0.25 V for 1 nm of its oxide (Maeng et al., Applied Physics Letters 96, 082905, 2010).", "limits": "There is no silicon channel, gate metal or fixed charge, and the layer was put at the interface by hand. The potentials have no explicit long-range electrostatics. PET-MAD's energies favour large dipoles more than r²SCAN's do, so it probably exaggerates differences between layers. The slab's free faces can set its gap. The melt's height is fixed by an assumed volume for each oxide, which the added thickness mostly repeats.", "note": "This is one small glass. Its step scatters from glass to glass by 0.6 to 1.2 V, depending on the layer, so only the mean of many is a prediction. A state's shares are as the DFT code divides it among the atoms, and another division would give other shares.", "zero_of_the_shifts": "The blank only adds HfO₂ to HfO₂, which should shift nothing, yet its vacuum step lies 0.26 ± 0.05 V from that of the stack with no layer, for an unknown cause. So the zero of these shifts is unsure by about that much, and those from the blank were mostly more negative than the measured ones.", "threshold_shift_of_all_cells_V": {"mean": -0.278, "standard_error": 0.061, "cells": 122, "mean_from_the_stack_with_no_layer": -0.015}, "r2SCAN": {"vacuum_step_hafnia_less_silica_eV": -0.64, "slab_gap_eV": 1.289, "highest_filled_state_shares": {"O": 0.95, "Si": 0.0, "Hf": 0.05, "Ti": 0.0, "Ce": 0.0}, "lowest_empty_state_shares": {"O": 0.03, "Si": 0.0, "Hf": 0.0, "Ti": 0.0, "Ce": 0.96}, "threshold_shift_V": -0.919, "largest_force_left_eV_per_angstrom": 0.078, "dopants": {"Ce": {"effective_coordination_number": 4.42, "oxygen_bond_angstrom": 2.207, "share_of_its_oxygens_on_Si": 0.44, "share_of_its_oxygens_on_Hf": 0.67}, "Ti": {"effective_coordination_number": 4.31, "oxygen_bond_angstrom": 1.859, "share_of_its_oxygens_on_Si": 0.14, "share_of_its_oxygens_on_Hf": 0.73}}, "Si_O_Si_bridges": 43, "oxygens_on_one_Si": 10, "O_O_bonds": 0}, "structure_from_the_learned_potentials": {"cell_angstrom": [10.5, 10.5, 29.0], "elements": "O O Si O O O O Si Si O O Si O O O Si O O Si Si Si O O Si O O O Si O O Si Si O O O O O Si Si O O O Si Si O O Si O O Si O O O O O O O O O Si O Si Si O O O O Si Si O O Si O Hf O Hf O Hf Hf O O Hf Hf O O O O Hf O O O O O O O Hf O Hf O Hf O Hf O O Hf O O Hf O O O Hf O Hf O O O O O Hf O O O Hf O O O O Hf Hf O Hf Hf Hf O O O Hf O O O O O Hf Ti Ti O O O Ce O O O O O O O O Ti O Ti O O Ti O Ti O Ce", "tags": "011101000101001110010010000011001100010010101110111010100001101011110111112211121121222211222112111112122111222222221111121112121221121222211222111111111111111111111111", "positions_angstrom": [[2.293, 9.936, 7.112], [7.798, 0.622, 9.938], [5.373, 8.814, 11.041], [4.458, 5.543, 12.324], [10.026, 10.475, 7.317], [9.672, 5.923, 12.119], [7.614, 9.796, 6.008], [3.198, 8.731, 6.517], [0.568, 2.601, 8.585], [8.104, 3.923, 13.787], [9.346, 1.275, 5.22], [1.974, 8.645, 13.351], [1.461, 1.271, 8.592], [9.196, 4.045, 5.351], [2.55, 7.173, 12.94], [6.75, 6.41, 9.62], [5.764, 9.045, 12.611], [6.15, 9.936, 8.164], [1.002, 10.329, 8.011], [7.352, 2.778, 12.969], [3.392, 6.002, 7.393], [3.493, 7.612, 7.67], [4.052, 1.108, 15.658], [0.441, 7.893, 5.717], [5.853, 1.203, 6.202], [0.282, 7.858, 7.359], [1.754, 5.787, 7.46], [6.083, 5.442, 6.659], [8.33, 6.378, 9.864], [5.326, 10.388, 10.503], [0.398, 6.431, 8.169], [9.341, 2.633, 6.141], [5.973, 3.292, 12.252], [3.96, 3.562, 10.632], [2.081, 8.043, 5.445], [0.166, 2.857, 7.043], [4.703, 9.292, 6.036], [2.942, 4.405, 9.689], [6.062, 10.117, 6.547], [10.09, 9.16, 5.136], [4.075, 9.808, 17.771], [6.029, 2.026, 8.663], [3.403, 6.62, 11.693], [9.2, 10.286, 5.912], [0.901, 9.447, 9.387], [1.542, 3.711, 9.286], [0.304, 9.536, 10.888], [9.614, 5.577, 7.573], [10.1, 0.462, 11.149], [5.142, 4.364, 11.42], [9.734, 2.466, 9.508], [6.267, 6.156, 8.102], [6.769, 1.509, 13.789], [4.55, 5.86, 6.192], [1.465, 9.397, 12.013], [10.116, 6.56, 5.205], [7.469, 5.895, 5.886], [5.995, 3.833, 6.663], [8.076, 2.392, 7.12], [6.306, 0.542, 9.338], [2.405, 1.886, 19.39], [9.087, 5.544, 5.997], [9.005, 1.494, 10.584], [3.85, 4.76, 8.363], [9.707, 8.359, 11.076], [2.676, 5.804, 10.497], [6.365, 7.892, 10.176], [9.604, 6.775, 10.766], [6.465, 2.39, 7.145], [8.431, 2.386, 11.794], [0.346, 6.49, 9.744], [10.289, 1.621, 15.652], [1.063, 9.818, 17.972], [8.023, 0.525, 19.721], [4.56, 0.541, 21.855], [8.052, 1.802, 23.434], [6.331, 9.914, 20.128], [0.81, 5.808, 19.683], [2.687, 10.042, 16.36], [6.298, 2.954, 23.863], [6.406, 9.68, 15.313], [9.84, 8.57, 18.31], [9.798, 4.388, 22.331], [6.592, 1.806, 16.648], [4.56, 5.79, 21.849], [9.805, 0.512, 23.808], [1.049, 0.546, 21.85], [4.554, 7.05, 23.431], [7.588, 2.3, 19.133], [4.422, 3.924, 18.386], [9.808, 8.203, 23.861], [8.056, 8.518, 22.047], [4.557, 8.517, 22.042], [7.927, 7.589, 18.094], [6.436, 4.719, 20.247], [4.553, 1.803, 23.434], [2.734, 2.869, 16.859], [4.679, 5.629, 19.664], [10.174, 5.954, 14.991], [4.818, 2.781, 16.73], [2.744, 7.901, 16.186], [1.05, 1.803, 23.432], [10.039, 1.706, 19.666], [1.049, 3.27, 22.041], [1.051, 7.054, 23.427], [2.794, 9.701, 20.263], [9.762, 2.397, 16.957], [9.264, 3.249, 18.654], [6.309, 0.512, 23.805], [4.552, 3.264, 22.039], [2.802, 5.761, 23.793], [9.805, 9.64, 22.334], [8.048, 5.796, 21.85], [2.801, 4.384, 22.328], [8.05, 3.269, 22.043], [1.044, 5.794, 21.847], [9.078, 0.614, 15.232], [1.466, 4.34, 13.154], [2.195, 5.462, 15.777], [4.133, 6.208, 15.809], [9.778, 9.748, 20.094], [2.802, 8.2, 23.859], [8.076, 5.036, 18.022], [4.505, 8.922, 19.478], [9.665, 4.648, 20.218], [6.303, 5.761, 23.807], [9.738, 7.157, 19.846], [6.302, 8.202, 23.864], [10.006, 4.58, 13.57], [6.308, 9.636, 22.336], [8.06, 0.545, 21.852], [1.139, 0.409, 19.713], [7.822, 6.218, 19.846], [6.301, 4.387, 22.333], [6.035, 7.213, 19.857], [9.8, 2.954, 23.861], [2.802, 0.511, 23.801], [8.054, 7.05, 23.435], [2.801, 2.952, 23.859], [7.657, 6.939, 15.286], [5.132, 7.168, 14.497], [1.054, 8.52, 22.037], [9.799, 5.762, 23.803], [2.805, 9.636, 22.334], [6.58, 8.272, 14.19], [1.163, 6.917, 16.096], [0.775, 6.942, 17.902], [5.491, 6.219, 17.287], [3.416, 1.995, 13.105], [2.363, 3.162, 14.555], [8.293, 8.504, 13.498], [9.825, 8.264, 16.281], [0.752, 8.211, 14.322], [3.525, 7.196, 19.215], [6.118, 5.18, 10.44], [3.985, 7.992, 11.017], [2.709, 4.771, 20.129], [0.058, 2.782, 14.53], [2.508, 3.439, 18.597], [4.611, 4.21, 15.397], [7.308, 6.348, 16.983], [8.323, 10.208, 17.815], [1.234, 0.876, 15.708], [7.571, 0.389, 16.216], [2.992, 9.6, 14.199], [9.408, 7.694, 14.638], [0.824, 4.236, 18.41], [4.797, 0.618, 13.596]]}, "structure_after_r2SCAN": {"cell_angstrom": [10.5, 10.5, 29.0], "elements": "O O Si O O O O Si Si O O Si O O O Si O O Si Si Si O O Si O O O Si O O Si Si O O O O O Si Si O O O Si Si O O Si O O Si O O O O O O O O O Si O Si Si O O O O Si Si O O Si O Hf O Hf O Hf Hf O O Hf Hf O O O O Hf O O O O O O O Hf O Hf O Hf O Hf O O Hf O O Hf O O O Hf O Hf O O O O O Hf O O O Hf O O O O Hf Hf O Hf Hf Hf O O O Hf O O O O O Hf Ti Ti O O O Ce O O O O O O O O Ti O Ti O O Ti O Ti O Ce", "tags": "011101000101001110010010000011001100010010101110111010100001101011110111112211121121222211222112111112122111222222221111121112121221121222211222111111111111111111111111", "positions_angstrom": [[2.293, 9.936, 7.112], [7.788, 0.625, 9.942], [5.324, 8.805, 11.034], [4.46, 5.58, 12.28], [10.026, 10.475, 7.317], [9.642, 5.917, 12.113], [7.614, 9.796, 6.008], [3.198, 8.731, 6.517], [0.568, 2.601, 8.585], [8.022, 3.896, 13.799], [9.346, 1.275, 5.22], [1.898, 8.601, 13.36], [1.461, 1.271, 8.592], [9.196, 4.045, 5.351], [2.5, 7.149, 12.912], [6.739, 6.401, 9.624], [5.654, 9.002, 12.62], [6.15, 9.936, 8.164], [1.002, 10.329, 8.011], [7.309, 2.752, 12.939], [3.392, 6.002, 7.393], [3.493, 7.612, 7.67], [3.885, 1.072, 15.676], [0.441, 7.893, 5.717], [5.853, 1.203, 6.202], [0.282, 7.858, 7.359], [1.754, 5.787, 7.46], [6.083, 5.442, 6.659], [8.318, 6.387, 9.857], [5.316, 10.373, 10.491], [0.398, 6.431, 8.169], [9.341, 2.633, 6.141], [5.945, 3.304, 12.242], [3.944, 3.562, 10.626], [2.081, 8.043, 5.445], [0.166, 2.857, 7.043], [4.703, 9.292, 6.036], [2.933, 4.401, 9.681], [6.062, 10.117, 6.547], [10.09, 9.16, 5.136], [3.89, 9.806, 17.782], [6.029, 2.026, 8.663], [3.371, 6.629, 11.663], [9.2, 10.286, 5.912], [0.894, 9.454, 9.391], [1.533, 3.715, 9.275], [0.282, 9.536, 10.888], [9.614, 5.577, 7.573], [10.083, 0.463, 11.155], [5.128, 4.372, 11.404], [9.732, 2.459, 9.501], [6.267, 6.156, 8.102], [6.746, 1.424, 13.674], [4.55, 5.86, 6.192], [1.428, 9.383, 12.025], [10.116, 6.56, 5.205], [7.469, 5.895, 5.886], [5.995, 3.833, 6.663], [8.076, 2.392, 7.12], [6.298, 0.541, 9.34], [2.15, 1.872, 19.42], [9.087, 5.544, 5.997], [8.995, 1.499, 10.581], [3.85, 4.76, 8.363], [9.687, 8.357, 11.071], [2.65, 5.797, 10.478], [6.328, 7.869, 10.197], [9.589, 6.773, 10.761], [6.465, 2.39, 7.145], [8.427, 2.422, 11.774], [0.336, 6.485, 9.744], [10.136, 1.564, 15.636], [0.865, 9.791, 17.942], [7.799, 0.504, 19.701], [4.313, 0.53, 21.833], [7.805, 1.792, 23.412], [6.101, 9.907, 20.106], [0.563, 5.757, 19.664], [2.513, 9.98, 16.379], [6.051, 2.943, 23.841], [6.291, 9.609, 15.297], [9.637, 8.531, 18.284], [9.551, 4.378, 22.31], [6.414, 1.743, 16.509], [4.312, 5.78, 21.828], [9.558, 0.501, 23.786], [0.801, 0.535, 21.829], [4.307, 7.04, 23.409], [7.339, 2.252, 19.033], [4.209, 3.893, 18.408], [9.56, 8.193, 23.839], [7.808, 8.508, 22.026], [4.31, 8.507, 22.021], [7.715, 7.543, 18.045], [6.213, 4.703, 20.206], [4.306, 1.792, 23.412], [2.57, 2.807, 16.878], [4.449, 5.621, 19.659], [10.062, 5.901, 14.986], [4.655, 2.735, 16.788], [2.604, 7.84, 16.211], [0.802, 1.793, 23.411], [9.775, 1.672, 19.67], [0.802, 3.259, 22.02], [0.804, 7.043, 23.406], [2.545, 9.674, 20.241], [9.574, 2.294, 16.95], [9.039, 3.2, 18.623], [6.061, 0.502, 23.784], [4.305, 3.254, 22.017], [2.554, 5.75, 23.771], [9.558, 9.63, 22.313], [7.8, 5.786, 21.829], [2.553, 4.373, 22.307], [7.802, 3.258, 22.022], [0.796, 5.783, 21.826], [8.961, 0.536, 15.182], [1.389, 4.253, 13.181], [2.055, 5.397, 15.807], [3.986, 6.147, 15.831], [9.555, 9.708, 20.062], [2.555, 8.19, 23.837], [7.908, 4.991, 17.968], [4.29, 8.909, 19.498], [9.419, 4.605, 20.189], [6.056, 5.75, 23.785], [9.508, 7.118, 19.811], [6.055, 8.192, 23.843], [9.926, 4.547, 13.559], [6.06, 9.625, 22.315], [7.813, 0.535, 21.831], [0.901, 0.376, 19.701], [7.587, 6.193, 19.824], [6.054, 4.377, 22.312], [5.821, 7.208, 19.863], [9.552, 2.944, 23.839], [2.555, 0.501, 23.78], [7.806, 7.04, 23.413], [2.554, 2.942, 23.837], [7.552, 6.867, 15.226], [5.006, 7.102, 14.532], [0.807, 8.51, 22.015], [9.551, 5.751, 23.781], [2.558, 9.626, 22.312], [6.472, 8.183, 14.191], [1.029, 6.845, 16.109], [0.582, 6.902, 17.901], [5.34, 6.15, 17.295], [3.401, 1.922, 13.116], [2.231, 3.005, 14.56], [8.17, 8.451, 13.468], [9.65, 8.24, 16.246], [0.671, 8.145, 14.315], [3.34, 7.187, 19.135], [6.127, 5.146, 10.412], [3.919, 8.006, 10.967], [2.47, 4.77, 20.106], [-0.082, 2.758, 14.551], [2.291, 3.406, 18.595], [4.456, 4.129, 15.434], [7.148, 6.292, 16.931], [8.128, 10.164, 17.8], [1.098, 0.849, 15.672], [7.453, 0.339, 16.188], [2.905, 9.545, 14.229], [9.305, 7.652, 14.599], [0.606, 4.188, 18.383], [4.752, 0.556, 13.682]]}, "run_times": ["melt and quench of 2 cells with the learned potential PET-MAD, 64 runs (168 atoms): 2,931 to 5,860 s each on 4 vCPUs (AMD EPYC).", "r²SCAN relaxation, 128 runs (168 atoms): 215 to 11,271 s each on 16 vCPUs (AMD EPYC, Intel Xeon).", "HSE06 single point, 4 runs (168 atoms): 455 to 694 s each on 16 vCPUs (AMD EPYC)."]}